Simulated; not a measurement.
{"formula": "TaMn2B4", "space_group": "Immm", "property": "vacancy", "of": {"defect": "Ta vacancy", "charge": 0}, "method": {"name": "r²SCAN supercell, relaxed in a fixed cell", "program": "dft", "known_error": "In 25 pure metals the vacancy's energy was 0.3 eV from the measured one on average and up to 1.1 eV off; no alloy or metallic compound was checked, and of magnetic compounds only two oxides, whose O vacancies were 0.3 and 0.9 eV too high."}, "notes": ["It is in a ferromagnetic supercell of 105 atoms that repeats every 9.5 Å.", "In the compound the chemical potential of Ta is at most its element's, and wherever it is lower, the vacancy costs less by as much.", "The values leave out spin–orbit coupling.", "The remaining notes are on the crystal's structure and ground state.", "r²SCAN can give a metal moments that are too large, or that the real one lacks, and can choose the wrong order."], "structure": {"cell": {"a": 3.022, "b": 3.158, "c": 12.926}, "sites": [["Ta", "2a", 0, 0, 0], ["Mn", "4j", 0.5, 0, 0.1877], ["B", "4i", 0, 0, 0.4289], ["B", "4j", 0.5, 0, 0.3549]], "relaxed_in": "r²SCAN", "starting_structure": "a calculated one from the Materials Project"}, "values": {"formation_energy_with_its_atom_put_in_its_element_eV": 3.18, "the_same_with_no_atom_moved_eV": 3.47, "element_as": "bcc Ta (space group Im-3m)", "change_of_net_moment_muB": 0.5}, "ground_state": {"method": "r²SCAN", "program": "dft", "energy_above_hull_meV_per_atom": 0, "magnetic_order": "ferromagnetic"}, "notes_on_the_results": {"notes": ["Relaxing moves the nearest atoms: 12 B by 0.06 Å inwards.", "A learned potential (PET-OMat) gave DFT its first guess, and found no other low minimum by pushing the atoms around this vacancy."]}, "run_times": {"this_property": ["The learned potential PET-OMat, relaxations of a supercell with a vacancy (104 atoms, 1 defect position): 48 s on 16 vCPUs (AMD EPYC).", "r²SCAN relaxation in a fixed cell, 2 runs (3×3×3 k-mesh, spin-polarised, 4 steps): 64 s (104 atoms) and 72 s (105 atoms) on 16 vCPUs (AMD EPYC).", "r²SCAN single point, 3 runs (spin-polarised): from 40 s (104 atoms, 3×3×3 k-mesh) to 2.9 min (104 atoms, 144 k-points) on 16 vCPUs (AMD EPYC), summing to 4.5 min.", "r²SCAN single point (7 atoms, 405 k-points, spin-polarised): 10 s on 4 vCPUs (AMD EPYC).", "Together these used 2.0 vCPU-hours.", "Its runs, timed or not, include those on the perfect crystal, but not any shared ones behind its element's energy."]}}